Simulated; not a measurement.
{"formula": "CuS", "space_group": "Cmcm", "property": "surface energy and work function", "of": {"face": "(1 0 0)", "termination": "CuS, with CuS at 1.88 Å beneath it as cut"}, "method": {"name": "r²SCAN on a slab", "program": "dft", "known_error": "In our r²SCAN tests, work functions were 0.2 eV too low on average and up to 0.7 (37 faces of 16 crystals), and five elements' mean surface energies within 21% of measurement; compounds' are untested."}, "notes": ["The surface stress is rough: in our test on one face of a metal, it went from 0.8 to 1.9 N/m with the mesh and the thickness.", "The cut breaks 11.2 Cu–S (2.18 to 2.28 Å) bonds per nm², for the two new faces together.", "The slab is bare and stoichiometric. A learned potential (PET-OMat) chose its cut and starting positions, from which r²SCAN relaxed it. A reconstruction may have been missed, and no other thickness was tried.", "The remaining notes are on the crystal's structure and ground state.", "A real form can lie above another if it is made at high pressure or temperature. DFT can also misrank two forms, as r²SCAN puts rutile above anatase, and hcp Co above bcc."], "caution": "The crystal's structure or ground state is in some doubt; see the notes after the results.", "values": {"surface_energy_J_per_m2": 0.47, "work_function_eV": 5.48, "tensile_surface_stress_averaged_over_directions_N_per_m": 0.1, "outer_atoms_move_out_from_slab_middle_A": {"Cu": {"least": -0.68, "greatest": -0.47}, "S": {"least": -0.07, "greatest": 0.5}}}, "structure": {"cell": {"a": 3.76, "b": 6.549, "c": 16.327}, "sites": [["Cu", "4c", 0, 0.1372, 0.25], ["Cu", "8f", 0, 0.1627, 0.6072], ["S", "4c", 0, 0.8055, 0.25], ["S", "8f", 0, 0.4967, 0.5644]], "relaxed_in": "r²SCAN", "starting_structure": "a measured one from the Crystallography Open Database", "slab": {"atoms": 72, "thickness_A": 11.3, "surface_cell": {"a": 6.55, "b": 16.33, "gamma": 90.0}}}, "ground_state": {"method": "r²SCAN", "program": "dft", "energy_above_hull_meV_per_atom": 8, "magnetic_order": "none"}, "notes_on_the_results": {"notes": ["The remaining notes are on the crystal's structure and ground state.", "The crystal lies 8 meV per atom above another structure of this formula, one from our own calculations in space group R-3m."]}, "run_times": {"this_property": ["The learned potential PET-OMat, first guess at the structure, which DFT may not use (12 atoms): 10 s on 4 vCPUs (Intel Xeon).", "The learned potential PET-OMat, screening and relaxations of candidate slabs, 3 runs (at most 112 atoms): from 36 s (1 face) to 6.8 min (14 faces) on 16 vCPUs (Intel Xeon), summing to 9.0 min.", "r²SCAN relaxation in a fixed cell, 3 runs (cell with vacuum, 5 steps): from 19 s (12 atoms, 100 k-points) to 2.2 min (48 atoms, 30 k-points) on 16 vCPUs (AMD EPYC), summing to 4.1 min.", "r²SCAN single point, 6 runs: from 18 s (12 atoms, 900 k-points) to 3.1 min (48 atoms, 60 k-points, cell with vacuum) on 16 vCPUs (AMD EPYC), summing to 8.0 min.", "Together these used 5.6 vCPU-hours.", "These runs were for 3 cuts of its faces together."]}}